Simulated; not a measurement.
{"formula": "Cs2BeVS4", "space_group": "Fddd", "property": "electric field gradients and quadrupole couplings", "method": {"name": "r²SCAN+rVV10", "program": "dft", "known_error": "In our tests on 74 crystals, none a known magnet or with a U, 83 quadrupole couplings lay typically 10% from the measured ones, but small ones can be far off, and in four salts with nearly degenerate d orbitals Fe's Mössbauer splittings were mostly 1.6 to 3 times too large."}, "notes": ["The gradients are for atoms at rest. Vzz is the tensor's principal value of largest size. A coupling is the size of eQVzz/h, for the isotope's tabulated quadrupole moment Q (Stone, IAEA, INDC(NDS)-0833, 2021).", "The gradients are those of the magnetic state, whose order, uneven filling of the orbitals or slight distortion can give a site a gradient or an asymmetry that the structure's symmetry forbids. Where it makes a site's atoms differ, the largest is given. An NQR line leaves out the hyperfine field of that order, which would split it.", "The remaining notes are on the crystal's structure and ground state.", "Without a U, r²SCAN+rVV10 can turn an insulating sulfide or selenide with moments into a metal, as r²SCAN did GaV₄S₈ in our tests, though most such metals had no gap in HSE06 either.", "r²SCAN+rVV10 can give a metal moments that are too large, or that the real one lacks, and can choose the wrong order."], "caution": "Some of these results are doubtful; see the notes after them.", "structure": {"origin_choice": 2, "cell": {"a": 5.473, "b": 13.649, "c": 24.389}, "sites": [["Cs", "16g", 0.125, 0.125, 0.3008], ["Be", "8a", 0.125, 0.125, 0.125], ["V", "8b", 0.125, 0.125, 0.625], ["S", "32h", 0.1151, 0.2872, 0.4232]], "relaxed_in": "r²SCAN+rVV10", "starting_structure": "a calculated one from the Alexandria database"}, "values": {"sites": {"Cs": {"Vzz_1e21_V_per_m2": 3.71, "asymmetry": 0.49, "isotope": "133Cs", "quadrupole_coupling_size_MHz": 0.308, "highest_NQR_line_MHz": 0.064}, "Be": {"Vzz_1e21_V_per_m2": 0.03}, "V": {"Vzz_1e21_V_per_m2": -5.49, "asymmetry": 0.06, "Vzz_axis": "along a", "isotope": "51V", "quadrupole_coupling_size_MHz": 6.9, "highest_NQR_line_MHz": 1.48}, "S": {"Vzz_1e21_V_per_m2": 2.18, "asymmetry": 0.55, "isotope": "33S", "quadrupole_coupling_size_MHz": 3.66, "highest_NQR_line_MHz": 1.92}}}, "ground_state": {"method": "r²SCAN+rVV10", "program": "dft", "energy_above_hull_meV_per_atom": 46, "magnetic_order": "ferromagnetic", "kind_of_order_is_decided_in_this_method": false}, "notes_on_the_results": {"notes": ["By Löwdin's projections, V's d orbitals hold 3.68 electrons, and dxy + dx²−y² − (dxz + dyz)/2 − dz² is −0.26, with z along the axis of Vzz. These counts move charge from anions to cations, so they compare only between sites with like neighbours, and to about 0.03 electron. A positive imbalance makes Vzz more positive, but uneven p orbitals, which aren't counted, often outweigh it.", "At Cs, Be and S, a coarser mesh of k-points may change the gradient by up to a quarter, or by 0.04 × 10²¹ V/m² where it is small.", "At Be the asymmetry comes out as 0.84, and 9Be's coupling and highest NQR line as 0.043 and 0.024 MHz. Only Vzz is given as a value, and it shows only that the gradient is near zero, since in a metal so small a one may be mostly the k-mesh's noise.", "Where the asymmetry is near 1, Vzz's sign and axis say little.", "The remaining notes are on the crystal's structure and ground state.", "The magnetic order is undecided, since the lowest states are too close to rank with confidence."]}, "run_times": {"this_property": ["r²SCAN+rVV10 single point with electric field gradients, 2 runs (16 atoms, spin-polarised): 72 s (225 k-points) and 2.6 min (540 k-points) on 16 vCPUs (Intel Xeon).", "r²SCAN+rVV10 single point (16 atoms, 240 k-points, spin-polarised): 71 s on 16 vCPUs (Intel Xeon).", "Together these used 80 vCPU-minutes."]}}